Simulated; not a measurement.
{"formula": "NaLiPtO3", "space_group": "P2_1/m", "property": "spin–orbit splittings at the band edges", "method": {"name": "r²SCAN with spin–orbit coupling", "program": "dft", "known_error": "In our tests on 11 semiconductors with no atom heavier than tellurium, r²SCAN's split-off energies were typically 5% under the measured ones (in Carrier and Wei, arXiv:cond-mat/0403409), while its gaps are usually too narrow, and its spin splittings have had only one test against measurement (Sakano et al., arXiv:1205.3005)."}, "notes": ["The bands, and so the gap, were made self-consistent with spin–orbit coupling, with no atom moved.", "The crystal has an inversion, which with time reversal keeps every level twofold, so no band's spins are split.", "Coordinates of k are in the reciprocal axes of the conventional cell.", "The remaining notes are on the crystal's structure and ground state.", "In our tests on compounds of Rh, Ir, Pd, Pt or Au with oxygen or a halogen, the gap in r²SCAN was typically 30 to 50% narrower than HSE06's, which may itself be too wide."], "values": {"r²SCAN_gap_without_the_coupling_eV": 1.94, "r²SCAN_gap_with_the_coupling_eV": 1.9, "valence_top_at": "zone-boundary point k = (0.5, 0, 0)", "conduction_bottom_at": "near k = (0.18, 0.33, 0.38)", "valence_spin_splitting_meV": 0, "valence_spin_splitting_coefficient_α_eV_Å": 0, "conduction_spin_splitting_meV": 0, "conduction_spin_splitting_coefficient_α_eV_Å": 0}, "structure": {"cell": {"a": 5.575, "b": 3.137, "c": 7.707, "beta": 98.43}, "sites": [["Na", "2e", 0.1131, 0.25, 0.1829], ["Li", "2e", 0.826, 0.25, 0.4605], ["Pt", "2e", 0.3862, 0.25, 0.8308], ["O", "2e", 0.0763, 0.25, 0.6662], ["O", "2e", 0.5117, 0.25, 0.3056], ["O", "2e", 0.7074, 0.25, 0.015]], "relaxed_in": "r²SCAN", "starting_structure": "a calculated one from the Alexandria database"}, "ground_state": {"method": "r²SCAN", "program": "dft", "energy_above_hull_meV_per_atom": 87, "magnetic_order": "none"}, "notes_on_the_results": {"notes": ["Without the coupling, neither edge is a threefold level that lies clear of the other bands, so no split-off energy is given."]}, "run_times": {"this_property": ["r²SCAN+SOC single point with band energies (12 atoms, 72 k-points, with a search for the band edges over many further k-points): 10 s on 16 vCPUs (Intel Xeon)."]}}